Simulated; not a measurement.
{"formula": "TiCl2", "space_group": "P-3m1", "property": "relaxed structure and ground state", "method": {"name": "HSEsol", "program": "dft", "in_general": "The crystal is relaxed with density functional theory in a plane-wave PAW code, using HSEsol, a hybrid of PBEsol with a quarter of exact exchange at short range, with spin. DFT starts from a learned potential's guess (PET-MAD or PET-OMat) where that lies near the starting structure, and from the starting structure too where the guess goes far. A few collinear magnetic orders are tried wherever a moment survives, and the relaxation keeps the starting symmetry unless such an order lowers it. All this is at 0 K, for perfectly ordered crystals, without zero-point energy, spin–orbit coupling, a Hubbard U or long-range dispersion forces. Here r²SCAN relaxes each crystal first and searches its magnetic orders. HSEsol then relaxes it again on a coarser k-mesh, and its energy is corrected to the usual mesh by the change that r²SCAN shows between the two. In HSE06, where we tested it, that leaves an error of about 2 meV per atom in an insulator, and up to 20 in a metal. Where both functionals give a crystal no moments and a gap of over 0.15 eV, and r²SCAN shows that the coarser mesh displaces its structure, that is corrected in the same way.", "caveats": ["HSEsol keeps HSE06's screening length, which HSE06's authors chose partly by its agreement with 13 solids' measured band gaps, and this crystal may have been among them."]}, "values": {"volume_Å3_per_atom": 23.8, "density_g_per_cm3": 2.76, "formation_energy_eV_per_atom": -1.832, "band_gap_eV": 2.3, "least_direct_gap_eV": 2.53, "magnetic_order": "antiferromagnetic", "net_spin_moment_μB_per_formula_unit": 0.0, "largest_atomic_spin_moment_μB": 1.47}, "structure": {"cell": {"a": 3.608, "c": 6.331}, "sites": [["Ti", "1a", 0, 0, 0], ["Cl", "2d", "1/3", "2/3", 0.2214]], "relaxed_in": "HSEsol", "starting_structure": "a calculated one from the Materials Project", "before_relaxation": {"space_group": "P-3m1", "cell": {"a": 3.527, "c": 6.824}, "sites": [["Ti", "1a", 0, 0, 0], ["Cl", "2d", "1/3", "2/3", 0.2195]]}}, "measured": ["Measured at an unlisted temperature: a = 3.561 Å and c = 5.875 Å (Wyckoff, Crystal Structures, volume 1, 1963; COD 9009121). The relaxed volume is 10.6% larger. Only the cell is compared, since that entry's coordinates are uncertain."], "notes_on_the_results": {"notes": ["Relaxed TiCl₂: space group P-3m1, 3 atoms in the primitive cell, 23.80 Å³ per atom, 2.76 g/cm³", "Neighbours: Ti has 6 Cl at 2.51 Å [TiCl₆ octahedron]. Cl has 3 Ti at 2.51 Å. The shortest Ti–Ti distance is 3.61 Å.", "The strongest bonds, judged by their lengths, form layers, and the shortest contact between those is Cl–Cl at 4.10 Å.", "DFT ends in this structure both from the starting structure and from a learned potential's guess.", "Formation energy: −1.832 eV per atom, from ω-Ti (space group P6/mmm, ferrimagnetic in the lowest state that our search found in HSEsol, unlike the real metal; HSEsol puts this form 27 meV per atom lower than hcp Ti) and Cl₂ molecules.", "Magnetism: undecided, since the states that were compared may fill their orbitals differently. The results here are for the one that ends lowest, which is antiferromagnetic, with no net moment. That doubt is from r²SCAN's search. Spins are opposed in 2/3 of the Ti–Ti pairs at 3.61 Å. The spins form alternating (011) layers, 2.8 Å apart. The moments within atomic spheres, whose radii are about 0.4 of each atom's shortest bond and so grow with it, are Ti ±1.47 μB. r²SCAN searched the magnetic orders from 13 collinear starts, and its best with opposed spins was then relaxed in HSEsol, as were parallel spins. In HSEsol it lies 56 meV per Ti below them.", "This order strains the crystal by up to 1.0%, which is averaged out in the structure above.", "r²SCAN had relaxed the crystal to 23.13 Å³ per atom.", "Band gap (HSEsol): 2.30 eV, indirect. The least direct gap is 2.53 eV. That is in the zone of the magnetic cell, which is twice as large as the crystal's primitive cell and folds its bands. On this structure r²SCAN's gap is 0.81 eV, and its least direct gap is 0.96 eV."]}, "run_times": {"this_calculation": ["r²SCAN single point, 24 runs: from 4 s (3 atoms, 196 k-points, spin-polarised, light settings) to 15 s (6 atoms, 96 k-points, spin-polarised, light settings) on 4 vCPUs, summing to 2.7 min.", "r²SCAN single point (12 atoms, 48 k-points, spin-polarised, light settings): 5 s on 16 vCPUs (AMD EPYC).", "r²SCAN relaxation, 5 runs (3 atoms, spin-polarised): from 6 s (144 k-points, 2 steps) to 24 s (726 k-points, 12 steps) on 4 vCPUs, summing to 64 s.", "r²SCAN relaxation, 4 runs (6 atoms, spin-polarised): from 4 s (135 k-points, 2 steps) to 11 s (135 k-points, 8 steps) on 16 vCPUs (AMD EPYC), summing to 29 s.", "HSEsol single point, 4 runs (spin-polarised): from 13 s to 1.9 min (both of those: 3 atoms, 144 k-points) on 16 vCPUs, summing to 4.2 min.", "PBEsol+U single point, 4 runs (spin-polarised): from 3 s (6 atoms, 16 k-points) to 3 s (3 atoms, 36 k-points) on 4 vCPUs (AMD EPYC), summing to 12 s.", "PBEsol+U search for the lowest filling of the orbitals, 2 runs (spin-polarised, light settings): 3 s (3 atoms, 36 k-points) and 4 s (6 atoms, 16 k-points) on 4 vCPUs (AMD EPYC).", "HSEsol relaxation, 2 runs (spin-polarised, 9 steps): 8.3 min (6 atoms, 72 k-points) and 11 min (3 atoms, 144 k-points) on 16 vCPUs.", "r²SCAN single point with band energies (6 atoms, 240 k-points, bands at 283 k-points, spin-polarised): 7 s on 16 vCPUs (AMD EPYC).", "r²SCAN single point with band energies (6 atoms, 240 k-points, bands at 43 k-points, spin-polarised): 11 s on 4 vCPUs (AMD EPYC).", "HSEsol single point with band energies (6 atoms, 48 k-points, bands at 5 k-points, spin-polarised): 80 s on 16 vCPUs (AMD EPYC).", "Together these used 7.1 vCPU-hours."]}}